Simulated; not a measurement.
{"formula": "AuScS2", "space_group": "R3m", "property": "spontaneous polarisation and its reversal", "method": {"name": "r²SCAN, by the Berry phase along a path from a relaxed non-polar structure, at 0 K", "program": "The DFT code, with our own scripts for that structure, the path, the branch and the barrier", "known_error": "In our tests on 22 ferroelectric phases, the polarisation at 0 K was typically 28% from the one measured at finite temperature and usually too high, by half or more in all five with barriers under 5 meV per atom. At worst it was 6.6 times the measured one in SrBi₂Ta₂O₉ and 3.5 times in Sn₂P₂S₆, or 1.9 and 2.3 times other published values, which we took up only after seeing those misses. No measurement tests the barrier or the field."}, "notes": ["The polarisation by this route is the change from the reference, a non-polar structure halfway to the reversed crystal, on the one branch that the Berry phase follows over 6 points of a path from there to the crystal, which are interpolated and not relaxed. It is the charge that this route carries, and one that moves other atoms, or turns whole molecules, can give another size or the opposite sign.", "The reference was relaxed with its symmetry held, and is given with its own axes, origin and order of sites.", "References were sought only in the crystal's primitive cell. An antipolar order that needs a larger cell wasn't tried, and could lie far lower, even below the crystal.", "The values leave out spin–orbit coupling."], "caution": "Some of these results are doubtful; see the notes after them.", "values": {"spontaneous_polarisation_μC_per_cm2": null, "switching_barrier_upper_bound_meV_per_atom": 138, "polar_well_depth_upper_bound_meV_per_atom": -138, "ideal_switching_field_upper_bound_MV_per_cm": null, "polarisation_by_this_route_μC_per_cm2": 7.9, "its_components_along_the_axes_μC_per_cm2": {"c": 7.9}, "quanta_between_branches_μC_per_cm2": {"c": 397}, "shifts_along_the_polarisation_Å": {"Au": 0.35, "Sc": 0.06, "S1": -0.15, "S2": 0.15}, "reference_band_gap_eV": 1.41, "reference_energy_above_the_crystal_meV_per_atom": -138, "reference_structure": {"space_group": "R-3m", "cell": {"a": 3.792, "c": 21.917}, "sites": [["Au", "3a", 0, 0, 0], ["Sc", "3b", 0, 0, 0.5], ["S", "6c", 0, 0, 0.1044]]}}, "structure": {"cell": {"a": 3.737, "c": 20.407}, "sites": [["Au", "3a", 0, 0, 0], ["Sc", "3a", 0, 0, 0.1524], ["S", "3a", 0, 0, 0.4129], ["S", "3a", 0, 0, 0.886]], "relaxed_in": "r²SCAN", "starting_structure": "a guess, made by putting other elements into another crystal's structure, and relaxing or resizing it with learned potentials"}, "ground_state": {"method": "r²SCAN", "program": "dft", "energy_above_hull_meV_per_atom": 162, "magnetic_order": "none"}, "notes_on_the_results": {"notes": ["The polarisation is given as this route's and not as the crystal's, since the route carries so little charge for its barrier that a field is unlikely to drive it.", "The shifts of the crystal's sites run from the reference to the crystal, and are measured from the mean of the S atoms. The largest shift in any direction is 1.13 Å, of Au.", "Barrier to reversal: at most 138 meV per atom, which is the rise out of the reference, since that lies lower. The energy falls all the way to it, so the crystal is barely a minimum, if it is one at all. The points between the two are interpolated and not relaxed, and another route could be easier.", "No switching field is given, since the path doesn't rise clearly above the crystal.", "The path has a gap at every point that was calculated.", "The reference lies below the crystal, so the crystal is at best metastable.", "The remaining notes are on the crystal's structure and ground state.", "Learned potentials relaxed some other structures of this formula and put them higher, and DFT didn't calculate them, so one may still be lower.", "At its size, the gap in r²SCAN is typically 20 to 40% too narrow, by our tests, and can be under half the real one."]}, "run_times": {"this_property": ["r²SCAN relaxation, 2 runs (4 atoms): 18 s (200 k-points, 4 steps) and 26 s (256 k-points, 8 steps) on 4 vCPUs (Intel Xeon).", "r²SCAN relaxation (4 atoms, 500 k-points, 4 steps): 6 s on 16 vCPUs (AMD EPYC).", "r²SCAN single point with band energies, 3 runs (4 atoms, 100 k-points): from 5 s (bands at 26 k-points) to 16 s (bands at 184 k-points) on 4 vCPUs (Intel Xeon), summing to 28 s.", "r²SCAN single point with Berry-phase polarisation, 6 runs (4 atoms, 12×12×12 k-mesh): 14 to 36 s each on 4 vCPUs (Intel Xeon), summing to 3.0 min.", "Together these used 18 vCPU-minutes."]}}